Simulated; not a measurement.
{"material": "amorphous Zr₀.₇Al₀.₃O₁.₁₃N₀.₄₈ on 4H-SiC", "family": "amorphous insulators on GaN and silicon carbide", "design": {"channel": "4H-SiC", "host": "Zr", "guest": "Al", "share": 0.3, "nitrogen": 0.3}, "what": "one cell of amorphous Zr₀.₇Al₀.₃O₁.₁₃N₀.₄₈", "formula": "Al12Zr29N20O46", "method": "Quenched from the melt with the learned potential PET-MAD, which also gave the vibrations, and relaxed with its cell in r²SCAN (our DFT code). The gap with vibrations is from one snapshot, so its difference from the gap at rest is noisy. A gap is at Γ. It passes over one filled level for every 20 anions, and up to as many empty ones that are spread over fewer than ten atoms. The optical permittivity is from r²SCAN in VASP.", "check_against_measurements": {"summary": "Barriers for holes were compared with 18 photoemission values from three groups, mostly of simple oxides on GaN. A change of insulator within one group's values was 0.63 eV off, against 1.03 eV for predicting no change, but among the metal oxides alone it was hardly better than predicting no change. Barriers for electrons failed the same check (1.6 eV off, no better than no change), and oxynitrides, the interface's own dipole and the other properties are unchecked.", "properties": {"barrier for holes": {"bar": "missed, with an error in a change of 0.63 eV, where 0.5 was allowed and predicting no change gives 1.03", "least_change_taken_as_resolved": "0.65 eV"}}, "failed": {"barrier for electrons": "an error in a change of 1.63 eV, against a bar of 0.50 and 1.60 for predicting no change"}}, "known_limit": "Against 12 measured cases on GaN and SiC, ten of this method's conduction edges were within about 0.8 eV, as often high as low. MgO's was about 3 eV too low, and that of an oxide of Al and Ti 1.5 eV too high. So a change in the barrier for electrons between insulators was no better than predicting none.", "caveats": ["By our own rule, a cell is partly crystallised if its cations' strongest Bragg peak is over half a perfect crystal's. Glassy ones have 0.15 to 0.4 of it, and some lie between.", "The hybrid's gaps of these glasses can miss those of real films by about 2 eV either way. Silica's is 9.9 eV against a measured 8.9 (Afanas'ev and Stesmans, 2000), and MgO's barriers on GaN are 2.3 eV for holes and 0.1 for electrons, against a measured 1.2 and 2.8 (Supardan and colleagues, 2019)."], "quench_ps": 14.4, "partly_crystallised": false, "density_g_cm3": 4.937, "optical_permittivity_zz": 5.04, "gap_ev": {"r2scan": 2.886, "hse06": 3.694, "dielectric_dependent_pbe0": 4.036, "dielectric_dependent_pbe0_with_vibrations": 3.95}, "cations": {"Al": {"anions_around": 4.25, "median_bond_angstrom": 1.825}, "Zr": {"anions_around": 6.345, "median_bond_angstrom": 2.158}}, "largest_force_left_ev_angstrom": 0.028, "structure_from_learned_potential": {"lattice_angstrom": [[11.088, 0.0, 0.0], [0.0, 11.088, 0.0], [0.0, 0.0, 11.088]], "sites_fractional": [["O", 0.0952, 0.1495, 0.0364], ["Zr", 0.1498, 0.0463, 0.6708], ["O", 0.9732, 0.5309, 0.2184], ["O", 0.4641, 0.8186, 0.6923], ["Al", 0.2315, 0.1728, 0.4284], ["Al", 0.7292, 0.0361, 0.996], ["Al", 0.6436, 0.5279, 0.1019], ["Zr", 0.4902, 0.3743, 0.3276], ["Zr", 0.143, 0.7349, 0.5463], ["Zr", 0.4299, 0.2347, 0.6185], ["N", 0.0476, 0.6507, 0.6814], ["N", 0.573, 0.0376, 0.4157], ["O", 0.6975, 0.6597, 0.1782], ["O", 0.5525, 0.5483, 0.3859], ["O", 0.1078, 0.9044, 0.4688], ["O", 0.2541, 0.1448, 0.8042], ["O", 0.0024, 0.0004, 0.285], ["Zr", 0.0584, 0.8365, 0.0211], ["O", 0.0194, 0.1726, 0.7391], ["O", 0.2197, 0.8738, 0.6681], ["O", 0.2861, 0.0443, 0.3405], ["O", 0.7481, 0.0918, 0.2495], ["O", 0.9717, 0.3937, 0.657], ["Zr", 0.8487, 0.3928, 0.2715], ["O", 0.5315, 0.7885, 0.4523], ["N", 0.6442, 0.8993, 0.0552], ["O", 0.8801, 0.0305, 0.0612], ["O", 0.3022, 0.6681, 0.7608], ["N", 0.7853, 0.039, 0.8364], ["N", 0.127, 0.5334, 0.4544], ["N", 0.1324, 0.4464, 0.863], ["O", 0.4673, 0.9063, 0.243], ["Zr", 0.1425, 0.2969, 0.1384], ["Zr", 0.4873, 0.2296, 0.0668], ["Zr", 0.9405, 0.2297, 0.5785], ["Zr", 0.8664, 0.6951, 0.2589], ["O", 0.3514, 0.8901, 0.9126], ["N", 0.1271, 0.6897, 0.949], ["O", 0.906, 0.5367, 0.8687], ["Zr", 0.2472, 0.0632, 0.9721], ["O", 0.7737, 0.4303, 0.094], ["Zr", 0.9392, 0.5331, 0.5207], ["Zr", 0.6893, 0.1855, 0.4404], ["O", 0.6853, 0.3237, 0.3114], ["N", 0.0915, 0.968, 0.8837], ["O", 0.8239, 0.7776, 0.8113], ["O", 0.9447, 0.2546, 0.1949], ["Zr", 0.5554, 0.4728, 0.8295], ["Al", 0.9042, 0.0988, 0.2061], ["N", 0.4842, 0.2859, 0.8004], ["Zr", 0.0172, 0.5621, 0.0208], ["Zr", 0.6572, 0.1898, 0.7812], ["Al", 0.8322, 0.9193, 0.7306], ["N", 0.5159, 0.4185, 0.1342], ["O", 0.2068, 0.9263, 0.1085], ["Zr", 0.4311, 0.6888, 0.3396], ["Zr", 0.6654, 0.9349, 0.2654], ["O", 0.7606, 0.2173, 0.6274], ["Zr", 0.5708, 0.9217, 0.5707], ["O", 0.3833, 0.4877, 0.9116], ["O", 0.8573, 0.1019, 0.4564], ["Zr", 0.1634, 0.9102, 0.2881], ["Zr", 0.7372, 0.7412, 0.9843], ["O", 0.9073, 0.3527, 0.4415], ["N", 0.1751, 0.4875, 0.1224], ["N", 0.9026, 0.72, 0.0608], ["Zr", 0.2852, 0.468, 0.4962], ["Al", 0.9818, 0.4, 0.814], ["O", 0.806, 0.5502, 0.3783], ["O", 0.2535, 0.7525, 0.3456], ["Al", 0.4285, 0.6658, 0.6555], ["O", 0.7098, 0.3688, 0.8345], ["N", 0.5689, 0.3219, 0.5115], ["O", 0.5484, 0.0865, 0.6657], ["Zr", 0.9679, 0.1034, 0.9021], ["Al", 0.4401, 0.0519, 0.3143], ["Zr", 0.2874, 0.3362, 0.8466], ["Al", 0.324, 0.8275, 0.7748], ["Al", 0.1578, 0.6064, 0.8054], ["Zr", 0.6539, 0.5023, 0.5332], ["N", 0.3038, 0.2667, 0.028], ["N", 0.6212, 0.6026, 0.9543], ["N", 0.7998, 0.8481, 0.3372], ["Zr", 0.359, 0.5187, 0.0909], ["Al", 0.7712, 0.3235, 0.9764], ["O", 0.0651, 0.7588, 0.2163], ["N", 0.7967, 0.575, 0.6268], ["Zr", 0.1522, 0.5954, 0.2797], ["N", 0.6645, 0.1914, 0.9927], ["N", 0.3371, 0.5139, 0.3095], ["O", 0.0963, 0.1533, 0.5168], ["O", 0.9652, 0.9527, 0.6459], ["Al", 0.887, 0.6423, 0.7466], ["O", 0.424, 0.0525, 0.0534], ["O", 0.4122, 0.6941, 0.14], ["O", 0.9773, 0.7166, 0.4467], ["O", 0.9206, 0.2962, 0.9246], ["Zr", 0.4563, 0.8689, 0.0619], ["O", 0.3053, 0.1066, 0.5696], ["O", 0.3472, 0.2947, 0.4407], ["Zr", 0.9208, 0.9286, 0.4607], ["O", 0.3361, 0.6474, 0.5276], ["O", 0.4753, 0.195, 0.248], ["O", 0.1752, 0.2518, 0.2977], ["O", 0.744, 0.9018, 0.5972], ["O", 0.2972, 0.371, 0.6565], ["N", 0.535, 0.5484, 0.6659]]}, "structure_after_r2scan": {"lattice_angstrom": [[11.321, -0.274, 0.152], [-0.274, 10.777, 0.036], [0.152, 0.036, 10.996]], "sites_fractional": [["O", 0.0996, 0.1503, 0.0493], ["Zr", 0.1468, 0.0479, 0.6853], ["O", 0.9698, 0.5334, 0.2165], ["O", 0.4524, 0.8096, 0.6734], ["Al", 0.2382, 0.1697, 0.4421], ["Al", 0.7263, 0.0447, 0.0171], ["Al", 0.6485, 0.5374, 0.1013], ["Zr", 0.5001, 0.3702, 0.324], ["Zr", 0.144, 0.732, 0.5407], ["Zr", 0.4395, 0.233, 0.623], ["N", 0.0414, 0.6516, 0.6746], ["N", 0.5632, 0.0421, 0.4233], ["O", 0.694, 0.6748, 0.1814], ["O", 0.5479, 0.5487, 0.3824], ["O", 0.1105, 0.9056, 0.4714], ["O", 0.2523, 0.1561, 0.8072], ["O", 0.0138, 0.9996, 0.2847], ["Zr", 0.0599, 0.8312, 0.019], ["O", 0.0125, 0.1965, 0.7584], ["O", 0.2126, 0.8741, 0.6728], ["O", 0.2853, 0.0558, 0.3366], ["O", 0.7316, 0.0855, 0.2544], ["O", 0.9746, 0.39, 0.6468], ["Zr", 0.8469, 0.3898, 0.269], ["O", 0.5531, 0.7941, 0.425], ["N", 0.6337, 0.9022, 0.0652], ["O", 0.8734, 0.0369, 0.0799], ["O", 0.2901, 0.6603, 0.7503], ["N", 0.7842, 0.0344, 0.8531], ["N", 0.1194, 0.5372, 0.4458], ["N", 0.1366, 0.4406, 0.8522], ["O", 0.452, 0.9072, 0.243], ["Zr", 0.1453, 0.2927, 0.1634], ["Zr", 0.4906, 0.2374, 0.0552], ["Zr", 0.9396, 0.2166, 0.5784], ["Zr", 0.8646, 0.6987, 0.2572], ["O", 0.3521, 0.8881, 0.904], ["N", 0.1188, 0.6839, 0.9429], ["O", 0.9148, 0.5211, 0.8594], ["Zr", 0.2479, 0.0726, 0.9759], ["O", 0.7773, 0.4423, 0.093], ["Zr", 0.9338, 0.5289, 0.5192], ["Zr", 0.6963, 0.1831, 0.4376], ["O", 0.682, 0.3217, 0.3024], ["N", 0.0872, 0.9763, 0.8832], ["O", 0.8331, 0.7787, 0.8074], ["O", 0.9505, 0.2512, 0.2131], ["Zr", 0.5689, 0.4776, 0.826], ["Al", 0.8932, 0.0904, 0.2391], ["N", 0.4902, 0.2851, 0.8094], ["Zr", 0.0063, 0.5474, 0.0158], ["Zr", 0.6598, 0.1831, 0.7865], ["Al", 0.8289, 0.9275, 0.7322], ["N", 0.52, 0.4248, 0.1305], ["O", 0.2122, 0.9255, 0.1036], ["Zr", 0.4251, 0.6853, 0.3349], ["Zr", 0.6521, 0.9118, 0.2757], ["O", 0.7643, 0.1863, 0.6258], ["Zr", 0.5733, 0.9179, 0.5713], ["O", 0.3968, 0.4991, 0.9074], ["O", 0.8703, 0.1027, 0.4285], ["Zr", 0.1668, 0.9133, 0.2859], ["Zr", 0.743, 0.759, 0.9827], ["O", 0.8832, 0.3444, 0.4461], ["N", 0.1655, 0.4794, 0.1208], ["N", 0.9018, 0.7173, 0.0571], ["Zr", 0.2673, 0.4468, 0.4733], ["Al", 0.9942, 0.3714, 0.8049], ["O", 0.8016, 0.5493, 0.3758], ["O", 0.2518, 0.7537, 0.3426], ["Al", 0.4157, 0.6468, 0.6505], ["O", 0.719, 0.3673, 0.8255], ["N", 0.5849, 0.3208, 0.517], ["O", 0.5441, 0.0764, 0.6782], ["Zr", 0.9657, 0.1068, 0.9233], ["Al", 0.4399, 0.0551, 0.3159], ["Zr", 0.2913, 0.3488, 0.8419], ["Al", 0.3216, 0.8244, 0.7666], ["Al", 0.1455, 0.6032, 0.7968], ["Zr", 0.6534, 0.51, 0.5279], ["N", 0.305, 0.2815, 0.0363], ["N", 0.6412, 0.6085, 0.9486], ["N", 0.8079, 0.8578, 0.33], ["Zr", 0.3568, 0.5051, 0.0903], ["Al", 0.7746, 0.3346, 0.9721], ["O", 0.0638, 0.7609, 0.2122], ["N", 0.796, 0.57, 0.6283], ["Zr", 0.1446, 0.5981, 0.2712], ["N", 0.6659, 0.1987, 0.9942], ["N", 0.3337, 0.5061, 0.299], ["O", 0.1036, 0.1578, 0.5324], ["O", 0.957, 0.9835, 0.6441], ["Al", 0.8872, 0.6366, 0.748], ["O", 0.4203, 0.0591, 0.0428], ["O", 0.4089, 0.6897, 0.1349], ["O", 0.9719, 0.7213, 0.4448], ["O", 0.925, 0.3026, 0.9463], ["Zr", 0.4487, 0.8719, 0.0585], ["O", 0.3059, 0.1033, 0.5788], ["O", 0.3684, 0.284, 0.4413], ["Zr", 0.9267, 0.9205, 0.4604], ["O", 0.3374, 0.6315, 0.5153], ["O", 0.4785, 0.1944, 0.2374], ["O", 0.1793, 0.2843, 0.3379], ["O", 0.7441, 0.9016, 0.5984], ["O", 0.3111, 0.3754, 0.6495], ["N", 0.5388, 0.5547, 0.6651]]}, "run_times": ["r²SCAN and HSE06 on the channel's crystal in our DFT code (8 atoms): 8 s on 16 vCPUs (Intel Xeon).", "melt, quench and vibrations of the glass with PET-MAD, 6 runs (107 atoms): 2,215 to 2,311 s each on 4 vCPUs (AMD EPYC).", "r²SCAN relaxation of the glass in our DFT code, 6 runs (107 atoms): 127 to 222 s each on 16 vCPUs (AMD EPYC, Intel Xeon).", "levels of the glass in our DFT code, once with HSE06 and twice with dielectric-dependent PBE0, 6 runs (107 atoms): 188 to 457 s each on 16 vCPUs (AMD EPYC, Intel Xeon).", "melt and quench of the insulator on the channel with PET-MAD, 10 runs (283 atoms): 1,359 to 3,996 s each on 16 vCPUs (AMD EPYC).", "r²SCAN relaxation of the stack in our DFT code, 10 runs (379 atoms): 207 to 467 s each on 16 vCPUs (AMD EPYC, Intel Xeon)."]}